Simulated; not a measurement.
{"formula": "Ga2AsP", "space_group": "P-4m2", "property": "surface energy and band edges", "of": {"face": "(0 0 1)", "terminations": ["half a plane of Ga, with P at 1.34 Å beneath it as cut", "half a plane of Ga, with As at 1.44 Å beneath it as cut"]}, "method": {"name": "r²SCAN on a slab, with HSE06 for the band edges that are marked so", "program": "dft", "known_error": "In our tests on ten faces, ionisation energies were on average 0.4 eV off in HSE06 and 0.8 in r²SCAN, and up to 1.1 and 1.7 too low (MgO), and seven faces' affinities 0.3 and 0.4 eV off on average, and up to 0.9 and 1.2; the surface energy is untested."}, "notes": ["The band edges are the crystal's own, and leave out the face's states in the gap, which either side may hold.", "The cut leaves half of one plane on each side, and a face that ends in a whole plane can have very different values.", "The cut breaks 6.5 Ga–As (2.43 Å) and 6.5 Ga–P (2.38 Å) bonds per nm², for the two new faces together.", "The slab's two sides differ, so its energy and stress are their means, and any pair of numbers is in the order of the terminations.", "The slab is bare and stoichiometric. A learned potential (PET-OMat) chose its cut and starting positions, from which r²SCAN relaxed it, with its middle held. A reconstruction may have been missed.", "The remaining notes are on the crystal's structure and ground state.", "The gap in r²SCAN is typically 20 to 30% too narrow, by our tests."], "caution": "Some of these results are doubtful; see the notes after them.", "values": {"mean_surface_energy_J_per_m2": 1.1, "ionisation_energy_eV": [4.98, 4.83], "electron_affinity_eV": [3.43, 3.28], "ionisation_energy_hse06_eV": [5.15, 5.0], "electron_affinity_hse06_eV": [3.26, 3.11], "empty_surface_states_below_conduction_bottom_eV": 0.48, "mean_tensile_surface_stress_averaged_over_directions_N_per_m": -0.1, "outer_atoms_move_out_from_slab_middle_A": [{"Ga": -1.05}, {"Ga": -1.15}]}, "structure": {"cell": {"a": 3.929, "c": 5.559}, "sites": [["Ga", "2g", 0, 0.5, 0.2585], ["As", "1a", 0, 0, 0], ["P", "1c", 0.5, 0.5, 0.5]], "relaxed_in": "r²SCAN", "starting_structure": "an ordered model of a disordered alloy, made by putting other elements into a structure from the Materials Project or the Crystallography Open Database and relaxing it with the learned potential PET-OMat", "slab": {"atoms": 32, "thickness_A": 22.2, "surface_cell": {"a": 5.56, "b": 5.56, "gamma": 90.0}}}, "ground_state": {"method": "r²SCAN", "program": "dft", "energy_above_hull_meV_per_atom": 8, "magnetic_order": "none"}, "notes_on_the_results": {"notes": ["Relaxing moves Ga atoms by up to 1.1 Å, so the values are of a face that has rearranged, and may no longer end as it was cut."]}, "run_times": {"this_property": ["The learned potential PET-OMat, first guess at the structure, which DFT may not use (4 atoms): 9 s on 4 vCPUs (Intel Xeon).", "The learned potential PET-OMat, screening and relaxations of candidate slabs, 3 runs (at most 128 atoms): from 26 s (1 face) to 3.2 min (12 faces) on 16 vCPUs, summing to 4.0 min.", "r²SCAN single point, 14 runs: from 7 s (4 atoms, 168 k-points) to 45 s (28 atoms, 12 k-points, cell with vacuum) on 4 vCPUs (AMD EPYC), summing to 5.4 min.", "r²SCAN single point, 2 runs (cell with vacuum): 26 s (40 atoms, 12 k-points) and 38 s (32 atoms, 100 k-points) on 16 vCPUs (AMD EPYC).", "r²SCAN relaxation in a fixed cell, 6 runs (cell with vacuum): from 12 s (16 atoms, 15 k-points, 5 steps) to 29 s (40 atoms, 9 k-points, 5 steps) on 16 vCPUs (AMD EPYC), summing to 1.8 min.", "r²SCAN single point with band energies, 3 runs (cell with vacuum): from 26 s (32 atoms, 16 k-points, bands at 24 k-points) to 49 s (40 atoms, 12 k-points, bands at 22 k-points) on 16 vCPUs, summing to 2.0 min.", "r²SCAN single point with band energies, 2 runs (4 atoms, bands at 1 k-point): 4 s (108 k-points) and 4 s (72 k-points) on 4 vCPUs (AMD EPYC).", "HSE06 single point with band energies (4 atoms, 108 k-points, bands at 1 k-point): 8 s on 16 vCPUs (AMD EPYC).", "HSE06 single point, 3 runs (cell with vacuum): from 1.7 min (16 atoms, 12 k-points) to 6.0 min (28 atoms, 6 k-points) on 16 vCPUs (AMD EPYC), summing to 11 min.", "Together these used 5.7 vCPU-hours.", "These runs were for 3 cuts of its faces together."]}}